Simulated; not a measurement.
{"formula": "NiCl2", "space_group": "R-3m", "property": "an insulator's onset of absorption, refractive index and limiting solar efficiency", "method": {"name": "an absorption spectrum, starting from the crystal as relaxed in r²SCAN+U+rVV10 (U = 2.4 eV on Ni)", "program": "dft", "settings": {"gap": "own", "wavelength": 589, "thickness": 500}, "run_in": "r²SCAN+U+rVV10", "by_quantity": ["optical gap: r²SCAN+U+rVV10 with independent particles and r²SCAN+U+rVV10's gap, where absorption reaches 1 per μm; by direct transitions alone, 0.35 eV above the indirect gap", "birefringence: r²SCAN+U+rVV10 with independent particles and r²SCAN+U+rVV10's gap, at 589 nm; in size", "birefringence: r²SCAN+U+rVV10 with independent particles and r²SCAN+U+rVV10's gap, at long wavelengths; in size", "electronic permittivity: r²SCAN+U+rVV10 with independent particles and r²SCAN+U+rVV10's gap; a mean over directions", "refractive index: r²SCAN+U+rVV10 with independent particles and r²SCAN+U+rVV10's gap, at 589 nm; a mean over directions", "refractive index: r²SCAN+U+rVV10 with independent particles and r²SCAN+U+rVV10's gap, at long wavelengths; a mean over directions"], "in_general": "Direct transitions are summed as independent particles, usually on r²SCAN's bands, and all are moved by one shift, to the chosen method's least direct gap. Excitons, local fields, phonons and spin–orbit coupling are left out. Abbe numbers are typically a quarter too high, and absorption near the edge is often only half the measured. The DFT code gives the shifted dielectric function and the gap's transitions, from few k-points, since it interpolates by k·p theory. Our own scripts work out the absorption, indices, Kane energy and a film's limiting efficiency under NREL's ASTM G173 spectrum."}, "notes": ["In a magnet one shift for all transitions is crude, and those within an ion's own shell, which colour many such crystals, are missing. Local fields would lower the index and the absorption most for light polarised perpendicular to its layers."], "values": {"photon_energy_at_which_absorption_reaches_1_per_μm_in_eV": "3.55 (by direct transitions alone, 0.35 eV above the indirect gap)", "height_of_the_onset_of_absorption_above_the_band_gap_in_eV": 0.35, "Kane_energy_of_the_transition_across_the_least_direct_gap_in_eV": 0.0, "spread_of_the_onset_of_absorption_between_polarisations_in_eV": 0.05, "absorption_coefficient_at_589_nm_in_per_μm": 0, "limiting_solar_efficiency_of_a_film_500_nm_thick_in_%": 1.2, "refractive_index_at_589_nm": 2.08, "refractive_index_at_589_nm_if_that_lies_below_the_direct_gap": 2.08, "long-wave_refractive_index_by_independent_particles": 2.01, "electronic_permittivity_by_independent_particles": 4.03, "birefringence_at_589_nm": 0.094, "birefringence_at_589_nm_if_that_lies_below_the_direct_gap": 0.094, "long-wave_birefringence_by_independent_particles": 0.08, "Abbe_number": 17.7}, "structure": {"cell": {"a": 3.467, "c": 17.231}, "sites": [["Ni", "3a", 0, 0, 0], ["Cl", "6c", 0, 0, 0.2562]], "relaxed_in": "r²SCAN+U+rVV10 (U = 2.4 eV on Ni)", "starting_structure": "a measured one from the Crystallography Open Database"}, "notes_on_the_results": {"notes": ["Optical spectrum by independent particles, in the DFT code with r²SCAN+U+rVV10, without excitons, local fields, phonons or spin–orbit coupling. The least direct gap is the same as in r²SCAN+U+rVV10, 3.32 eV. The band gap in r²SCAN+U+rVV10 is 3.19 eV, and without phonons nothing is absorbed between the two.", "The transition across r²SCAN+U+rVV10's least direct gap is forbidden or nearly so: its Kane energy 2|p|²/m is under 0.01 eV. The first one at that point whose mean Kane energy is 1 eV or more lies 0.89 eV higher.", "Averaged over polarisations, absorption reaches 1 per μm (10⁴ cm⁻¹) at 3.55 eV, which is 0.35 eV above the band gap of 3.19 eV, and 10 per μm at 3.76 eV. At 589 nm (2.10 eV) there is none.", "The polarisations' onsets lie close together: their spread, from where one reaches 1 per μm to where all do, is 0.05 eV.", "Up to 10 eV, the mean ε₂ has peaks of 4.1 at 4.2 eV, 1.8 at 5.4 eV, 1.8 at 7.4 eV and 7.1 at 8.6 eV.", "With the ions held, the mean permittivity is 4.03 in the static limit, for a long-wave index of 2.01 and a birefringence of 0.080. At 589 nm the mean refractive index is 2.08 (2.11 across c and 2.02 along c), with a birefringence of 0.094. The mean index rises by 0.0611 from 656 to 486 nm, for an Abbe number of 17.7.", "Sunlight (AM1.5G) offers 1.1 mA/cm² above the band gap of 3.19 eV, of which a film 500 nm thick on a mirror, with no reflection at its front, absorbs 0.5 by direct transitions. With only the radiative loss of a perfect absorber with that gap, the film's efficiency would be 1.2%."]}, "run_times": {"this_calculation": ["r²SCAN+U+rVV10 single point with independent-particle optics, 2 runs (6 atoms, 392 k-points, spin-polarised): 21 s (1 k-point for the optics, 22 empty bands) and 2.7 min (34 empty bands) on 4 vCPUs (AMD EPYC)."]}}